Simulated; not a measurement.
{"formula": "Ba2PtGaAl2", "space_group": "P4mm", "property": "optical response and colour of a metal", "method": {"name": "r²SCAN", "program": "dft", "known_error": "In our tests on 21 metals, its reflectance near 633 nm missed the measured one by 4 percentage points in the median, but by 19 to 28 in copper, TiN and AuAl₂, and in an earlier test by 38 in VN."}, "notes": ["The spectrum is that of independent particles, without local fields or spin–orbit coupling. The free electrons' damping isn't calculated, but taken as 0.1 eV. The transitions between bands are smeared by 0.1 eV, and their lifetimes, which would smooth peaks and dips, are left out.", "A reflectance is a flat surface's at normal incidence, and the colour is that of its mirror reflection in daylight. They and ε are means over polarisations. The film is free-standing and has that mean ε, and the sunlight is AM1.5G. The sphere is far smaller than the wavelength, and a value for a range is a mean over photon energy.", "The lowest plasmon is taken as the first energy at which ε₁ rises through zero with an ε₂ under 2, or under 5 if that zero is sharp. The strongest peak of energy loss can lie far higher. Over 8 eV ε₁ often grazes zero, so the plasmon can be many eV wide, and another zero could have counted. Its energy hasn't been tested against measurement."], "structure": {"cell": {"a": 4.409, "c": 8.541}, "sites": [["Ba", "1a", 0, 0, 0], ["Ba", "1b", 0.5, 0.5, 0.3629], ["Pt", "1a", 0, 0, 0.5348], ["Ga", "1b", 0.5, 0.5, 0.8625], ["Al", "2c", 0.5, 0, 0.6778]], "relaxed_in": "r²SCAN", "starting_structure": "a calculated one from the Open Quantum Materials Database"}, "values": {"unscreened_plasma_energy_of_free_electrons_eV": 3.56, "least_unscreened_plasma_energy_over_polarisations_eV": 1.46, "polarisation_of_plasmon_and_onset": "across c", "lowest_plasmon_eV": 10.88, "interband_onset_eV": null, "reflectance_percent": {"450 nm": 54, "550 nm": 57, "633 nm": 61, "650 nm": 62}, "permittivity_at_633_nm": {"ε1": -4.4, "ε2": 18}, "interband_ε2": {"0.5 eV": 43, "0.75 eV": 27, "1 eV": 20, "1.25 eV": 24, "1.5 eV": 25, "2 eV": 17, "3 eV": 9.5, "5 eV": 4.9}, "plasmonic_quality_−ε1/ε2_at_633_nm": 0.24, "colour_CIELAB": {"L*": 80, "a*": 2, "b*": 4, "C*": 4}, "sunlight_absorbed_by_an_opaque_piece_percent": 43, "daylight_through_a_10_nm_film_percent": 27, "width_of_hyperbolic_range_eV": 0.0, "absorption_of_a_small_sphere_in_water_um2_per_um3": {"400 to 700 nm": 20, "700 to 1350 nm": 4.7}, "mean_interband_ε2_from_800_to_2500_nm": 26}, "ground_state": {"method": "r²SCAN", "program": "dft", "energy_above_hull_meV_per_atom": 65, "magnetic_order": "none"}, "notes_on_the_results": {"notes": ["The free electrons' plasma energy is 3.56 eV (4.2 across c and 1.5 along c). The plasmon is given for light polarised across c, where the crystal conducts best. That polarisation's ε₁ first rises through zero at 1.04 eV, but with an ε₂ of 22 that is too damped to count as a plasmon. The lowest zero that is sharp, or has little loss, is the plasmon at 10.88 eV.", "Up to 8 eV, the mean ε₂ of the transitions between bands has local peaks of 46 at 0.4 eV and 25 at 1.4 eV. For light polarised across c, the ε₂ of the transitions between bands is already over 1 at 0.3 eV, the lowest energy that is looked at, so no onset is given. A clear window, in which it stays under 1 just above the plasmon, is looked for only where the plasmon lies under 5 eV.", "At 633 nm, by axis, ε is −10 + 16i across c and 7.5 + 22i along c. Depending on the polarisation, it reflects 66% across c and 51% along c, a contrast of 14 points by the unrounded values.", "The absorption of a small sphere of it in water has no strong, clear peak between 0.5 and 5 eV, but rises to 104 μm² per μm³ by 5 eV. The sphere's plasmon needs ε₁ near −3.5 and a small ε₂.", "From 1.35 eV to 2.26 eV, ε₁ is negative for one polarisation and positive for another, and that is the widest of several such stretches. But to count as hyperbolic it has to be larger in size than ε₂ in both, and no such range is 0.05 eV wide. Within that stretch it comes nearest at 1.78 eV, where ε is −11 + 23i across c and 12 + 23i along c."]}, "run_times": {"this_property": ["r²SCAN single point with independent-particle optics (6 atoms, 384 k-points, 192-point k-mesh for the optics, 91 bands, k·p interpolation between the k-points): 54 s on 4 vCPUs (AMD EPYC)."]}}